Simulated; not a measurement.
{"formula": "KNaCdO2", "space_group": "C2/c", "property": "Bader charges", "method": {"name": "r²SCAN, with Bader's analysis of the density", "program": "our DFT code", "known_error": "In our tests on over 100 crystals, our DFT code's and VASP's mean charges of an element differed by 0.01 e in the median, and by about 0.3 e at most, in perchlorates, where our DFT code's match a calculation with all the electrons."}, "notes": ["A Bader charge is not an oxidation state: in a salt it's usually smaller, and in an alloy it also counts how the atoms share the space.", "Our own script averages the atoms' charges, and gives any maximum of the density on a bond between two like atoms of a non-metal or metalloid to those atoms.", "The remaining notes are on the crystal's structure and ground state.", "The gap of an oxide of Zn, Cd, In or tetravalent Sn in r²SCAN is often half the real one."], "structure": {"cell": {"a": 7.62, "b": 9.839, "c": 5.897, "beta": 129.12}, "sites": [["K", "4e", 0, 0.0997, 0.25], ["Na", "4e", 0, 0.4667, 0.25], ["Cd", "4e", 0, 0.7547, 0.25], ["O", "8f", 0.2159, 0.3762, 0.1493]], "relaxed_in": "r²SCAN", "starting_structure": "a calculated one, made by putting other elements into a structure from the Materials Project or the Crystallography Open Database and relaxing it with the learned potential PET-OMat"}, "values": {"mean_charges_e": {"K": 0.81, "Na": 0.85, "Cd": 1.05, "O": -1.35}, "mean_basin_volumes_Å3": {"K": 20.6, "Na": 8.8, "Cd": 18.6, "O": 18.9}}, "ground_state": {"method": "r²SCAN", "program": "our DFT code", "energy_above_hull_meV_per_atom": 1, "magnetic_order": "none"}, "run_times": {"this_property": ["Our DFT code, r²SCAN single point with Bader charges (10 atoms, 224 k-points): 30 s on 4 vCPUs (Intel Xeon)."]}}